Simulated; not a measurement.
{"material": "amorphous Ca₀.₉La₀.₁O₁.₀₅ on GaN", "family": "amorphous insulators on GaN and silicon carbide", "design": {"channel": "GaN", "host": "Ca", "guest": "La", "share": 0.1, "nitrogen": 0}, "what": "one periodic stack of amorphous Ca₀.₉La₀.₁O₁.₀₅ and GaN(0001), with two interfaces", "formula": "Ca50Ga120La6H18N120O68", "method": "Quenched from the melt with the learned potential PET-MAD, and partly relaxed in r²SCAN with the channel's inner planes held. The barriers use this stack's line-up, HSE06 edges for the channel, and dielectric-dependent PBE0 edges for the vibrating glass. The channel is two mirrored halves, whose backs are capped with hydrogen and face each other across a gap.", "check_against_measurements": {"summary": "Barriers for holes were compared with 18 photoemission values from three groups, mostly of simple oxides on GaN. A change of insulator within one group's values was 0.63 eV off, against 1.03 eV for predicting no change, but among the metal oxides alone it was hardly better than predicting no change. Barriers for electrons failed the same check (1.6 eV off, no better than no change), and oxynitrides, the interface's own dipole and the other properties are unchecked.", "properties": {"barrier for holes": {"bar": "missed, with an error in a change of 0.63 eV, where 0.5 was allowed and predicting no change gives 1.03", "least_change_taken_as_resolved": "0.65 eV"}}, "failed": {"barrier for electrons": "an error in a change of 1.63 eV, against a bar of 0.50 and 1.60 for predicting no change"}}, "known_limit": "Against 12 measured cases on GaN and SiC, ten of this method's conduction edges were within about 0.8 eV, as often high as low. MgO's was about 3 eV too low, and that of an oxide of Al and Ti 1.5 eV too high. So a change in the barrier for electrons between insulators was no better than predicting none.", "caveats": ["By our own rule, a cell is partly crystallised if its cations' strongest Bragg peak is over half a perfect crystal's. Glassy ones have 0.15 to 0.4 of it, and some lie between.", "The hybrid's gaps of these glasses can miss those of real films by about 2 eV either way. Silica's is 9.9 eV against a measured 8.9 (Afanas'ev and Stesmans, 2000), and MgO's barriers on GaN are 2.3 eV for holes and 0.1 for electrons, against a measured 1.2 and 2.8 (Supardan and colleagues, 2019)."], "caution": "Some of these results are doubtful; see the notes after them.", "quench_ps": 13.8, "partly_crystallised": false, "strongest_bragg_peak_of_the_cations": 0.402, "barriers_ev": {"electrons": 2.252, "holes": -0.696}, "r2scan_gap_at_one_k_point_ev": 0.362, "largest_force_left_ev_angstrom": 0.208, "structure_from_learned_potential": {"lattice_angstrom": [[9.567, 5.524, 0.0], [-9.567, 5.524, 0.0], [0.0, 0.0, 54.019]], "sites_fractional": [["Ga", 0.0051, 0.5039, 0.5117], ["Ga", 0.1663, 0.8281, 0.5211], ["Ga", 0.0113, 0.0061, 0.5222], ["Ga", 0.171, 0.3419, 0.5208], ["Ga", 0.342, 0.6703, 0.5222], ["Ga", 0.3394, 0.1637, 0.5123], ["Ga", 0.4997, 0.49, 0.5219], ["Ga", 0.6748, 0.8341, 0.521], ["Ga", 0.5032, 0.0061, 0.5202], ["Ga", 0.6816, 0.3341, 0.5226], ["Ga", 0.8348, 0.6708, 0.5124], ["Ga", 0.8328, 0.1622, 0.5205], ["N", 0.175, 0.668, 0.5071], ["N", 0.3293, 0.9923, 0.5066], ["N", 0.1742, 0.1735, 0.5081], ["N", 0.3403, 0.5027, 0.5085], ["N", 0.5081, 0.8388, 0.5088], ["N", 0.5112, 0.331, 0.5084], ["N", 0.6625, 0.6599, 0.5076], ["N", 0.8429, 0.0011, 0.5084], ["N", 0.6722, 0.1692, 0.5075], ["N", 0.8369, 0.5039, 0.5064], ["N", 0.004, 0.8371, 0.5078], ["N", 0.0001, 0.3328, 0.5077], ["Ga", 0.1708, 0.6693, 0.4707], ["Ga", 0.3334, 0.9972, 0.4705], ["Ga", 0.1655, 0.1675, 0.4711], ["Ga", 0.3344, 0.501, 0.4723], ["Ga", 0.5013, 0.8342, 0.4724], ["Ga", 0.5038, 0.3358, 0.4712], ["Ga", 0.6634, 0.6661, 0.4709], ["Ga", 0.8342, 0.9997, 0.4721], ["Ga", 0.6673, 0.1668, 0.4718], ["Ga", 0.8316, 0.4986, 0.4697], ["Ga", 0.0029, 0.8365, 0.471], ["Ga", 0.9996, 0.3304, 0.4708], ["N", 0.0, 0.5, 0.4595], ["N", 0.1667, 0.8333, 0.4595], ["N", 0.0, 0.0, 0.4595], ["N", 0.1667, 0.3333, 0.4595], ["N", 0.3333, 0.6667, 0.4595], ["N", 0.3333, 0.1667, 0.4595], ["N", 0.5, 0.5, 0.4595], ["N", 0.6667, 0.8333, 0.4595], ["N", 0.5, 0.0, 0.4595], ["N", 0.6667, 0.3333, 0.4595], ["N", 0.8333, 0.6667, 0.4595], ["N", 0.8333, 0.1667, 0.4595], ["Ga", 0.0, 0.5, 0.4232], ["Ga", 0.1667, 0.8333, 0.4232], ["Ga", 0.0, 0.0, 0.4232], ["Ga", 0.1667, 0.3333, 0.4232], ["Ga", 0.3333, 0.6667, 0.4232], ["Ga", 0.3333, 0.1667, 0.4232], ["Ga", 0.5, 0.5, 0.4232], ["Ga", 0.6667, 0.8333, 0.4232], ["Ga", 0.5, 0.0, 0.4232], ["Ga", 0.6667, 0.3333, 0.4232], ["Ga", 0.8333, 0.6667, 0.4232], ["Ga", 0.8333, 0.1667, 0.4232], ["N", 0.1667, 0.6667, 0.4114], ["N", 0.3333, 1.0, 0.4114], ["N", 0.1667, 0.1667, 0.4114], ["N", 0.3333, 0.5, 0.4114], ["N", 0.5, 0.8333, 0.4114], ["N", 0.5, 0.3333, 0.4114], ["N", 0.6667, 0.6667, 0.4114], ["N", 0.8333, 1.0, 0.4114], ["N", 0.6667, 0.1667, 0.4114], ["N", 0.8333, 0.5, 0.4114], ["N", 0.0, 0.8333, 0.4114], ["N", 1.0, 0.3333, 0.4114], ["Ga", 0.1667, 0.6667, 0.3752], ["Ga", 0.3333, 1.0, 0.3752], ["Ga", 0.1667, 0.1667, 0.3752], ["Ga", 0.3333, 0.5, 0.3752], ["Ga", 0.5, 0.8333, 0.3752], ["Ga", 0.5, 0.3333, 0.3752], ["Ga", 0.6667, 0.6667, 0.3752], ["Ga", 0.8333, 1.0, 0.3752], ["Ga", 0.6667, 0.1667, 0.3752], ["Ga", 0.8333, 0.5, 0.3752], ["Ga", 0.0, 0.8333, 0.3752], ["Ga", 1.0, 0.3333, 0.3752], ["N", 0.0, 0.5, 0.3633], ["N", 0.1667, 0.8333, 0.3633], ["N", 0.0, 0.0, 0.3633], ["N", 0.1667, 0.3333, 0.3633], ["N", 0.3333, 0.6667, 0.3633], ["N", 0.3333, 0.1667, 0.3633], ["N", 0.5, 0.5, 0.3633], ["N", 0.6667, 0.8333, 0.3633], ["N", 0.5, 0.0, 0.3633], ["N", 0.6667, 0.3333, 0.3633], ["N", 0.8333, 0.6667, 0.3633], ["N", 0.8333, 0.1667, 0.3633], ["Ga", 0.0, 0.5, 0.3271], ["Ga", 0.1667, 0.8333, 0.3271], ["Ga", 0.0, 0.0, 0.3271], ["Ga", 0.1667, 0.3333, 0.3271], ["Ga", 0.3333, 0.6667, 0.3271], ["Ga", 0.3333, 0.1667, 0.3271], ["Ga", 0.5, 0.5, 0.3271], ["Ga", 0.6667, 0.8333, 0.3271], ["Ga", 0.5, 0.0, 0.3271], ["Ga", 0.6667, 0.3333, 0.3271], ["Ga", 0.8333, 0.6667, 0.3271], ["Ga", 0.8333, 0.1667, 0.3271], ["N", 0.1667, 0.6667, 0.3152], ["N", 0.3333, 1.0, 0.3152], ["N", 0.1667, 0.1667, 0.3152], ["N", 0.3333, 0.5, 0.3152], ["N", 0.5, 0.8333, 0.3152], ["N", 0.5, 0.3333, 0.3152], ["N", 0.6667, 0.6667, 0.3152], ["N", 0.8333, 1.0, 0.3152], ["N", 0.6667, 0.1667, 0.3152], ["N", 0.8333, 0.5, 0.3152], ["N", 0.0, 0.8333, 0.3152], ["N", 1.0, 0.3333, 0.3152], ["H", 0.3333, 1.0, 0.2964], ["H", 0.1667, 0.1667, 0.2964], ["H", 0.3333, 0.5, 0.2964], ["H", 0.5, 0.8333, 0.2964], ["H", 0.6667, 0.6667, 0.2964], ["H", 0.6667, 0.1667, 0.2964], ["H", 0.8333, 0.5, 0.2964], ["H", 0.0, 0.8333, 0.2964], ["H", 1.0, 0.3333, 0.2964], ["Ga", 0.9948, 0.5102, 0.9971], ["Ga", 0.1821, 0.8414, 0.9977], ["Ga", 0.9933, 0.9912, 0.9976], ["Ga", 0.1621, 0.3297, 0.0058], ["Ga", 0.3291, 0.6629, 0.0063], ["Ga", 0.3355, 0.167, 0.9988], ["Ga", 0.5048, 0.5044, 0.9966], ["Ga", 0.6643, 0.8359, 0.0054], ["Ga", 0.5153, 0.9977, 1.0], ["Ga", 0.6558, 0.3234, 0.9994], ["Ga", 0.8367, 0.6641, 0.0055], ["Ga", 0.8354, 0.1766, 0.9961], ["N", 0.1649, 0.6676, 0.0115], ["N", 0.3462, 0.0048, 0.0114], ["N", 0.16, 0.1601, 0.011], ["N", 0.3337, 0.4971, 0.0113], ["N", 0.4956, 0.8248, 0.0145], ["N", 0.4965, 0.3378, 0.0116], ["N", 0.6703, 0.6702, 0.0119], ["N", 0.833, 0.0046, 0.0106], ["N", 0.6732, 0.1678, 0.0125], ["N", 0.8248, 0.4926, 0.0126], ["N", 0.0064, 0.8325, 0.0111], ["N", 0.0009, 0.3431, 0.0106], ["Ga", 0.1639, 0.6669, 0.0483], ["Ga", 0.3356, 0.001, 0.0474], ["Ga", 0.1666, 0.1639, 0.0482], ["Ga", 0.3351, 0.4994, 0.0491], ["Ga", 0.4997, 0.8344, 0.0503], ["Ga", 0.4999, 0.3335, 0.0474], ["Ga", 0.6659, 0.6655, 0.049], ["Ga", 0.8355, 0.0034, 0.0478], ["Ga", 0.6678, 0.1671, 0.0479], ["Ga", 0.8317, 0.4968, 0.0486], ["Ga", 0.0027, 0.8349, 0.0481], ["Ga", 0.9973, 0.3344, 0.0478], ["N", 0.0, 0.5, 0.0599], ["N", 0.1667, 0.8333, 0.0599], ["N", 0.0, 0.0, 0.0599], ["N", 0.1667, 0.3333, 0.0599], ["N", 0.3333, 0.6667, 0.0599], ["N", 0.3333, 0.1667, 0.0599], ["N", 0.5, 0.5, 0.0599], ["N", 0.6667, 0.8333, 0.0599], ["N", 0.5, 0.0, 0.0599], ["N", 0.6667, 0.3333, 0.0599], ["N", 0.8333, 0.6667, 0.0599], ["N", 0.8333, 0.1667, 0.0599], ["Ga", 0.0, 0.5, 0.0962], ["Ga", 0.1667, 0.8333, 0.0962], ["Ga", 0.0, 0.0, 0.0962], ["Ga", 0.1667, 0.3333, 0.0962], ["Ga", 0.3333, 0.6667, 0.0962], ["Ga", 0.3333, 0.1667, 0.0962], ["Ga", 0.5, 0.5, 0.0962], ["Ga", 0.6667, 0.8333, 0.0962], ["Ga", 0.5, 0.0, 0.0962], ["Ga", 0.6667, 0.3333, 0.0962], ["Ga", 0.8333, 0.6667, 0.0962], ["Ga", 0.8333, 0.1667, 0.0962], ["N", 0.1667, 0.6667, 0.108], ["N", 0.3333, 1.0, 0.108], ["N", 0.1667, 0.1667, 0.108], ["N", 0.3333, 0.5, 0.108], ["N", 0.5, 0.8333, 0.108], ["N", 0.5, 0.3333, 0.108], ["N", 0.6667, 0.6667, 0.108], ["N", 0.8333, 1.0, 0.108], ["N", 0.6667, 0.1667, 0.108], ["N", 0.8333, 0.5, 0.108], ["N", 0.0, 0.8333, 0.108], ["N", 1.0, 0.3333, 0.108], ["Ga", 0.1667, 0.6667, 0.1442], ["Ga", 0.3333, 1.0, 0.1442], ["Ga", 0.1667, 0.1667, 0.1442], ["Ga", 0.3333, 0.5, 0.1442], ["Ga", 0.5, 0.8333, 0.1442], ["Ga", 0.5, 0.3333, 0.1442], ["Ga", 0.6667, 0.6667, 0.1442], ["Ga", 0.8333, 1.0, 0.1442], ["Ga", 0.6667, 0.1667, 0.1442], ["Ga", 0.8333, 0.5, 0.1442], ["Ga", 0.0, 0.8333, 0.1442], ["Ga", 1.0, 0.3333, 0.1442], ["N", 0.0, 0.5, 0.1561], ["N", 0.1667, 0.8333, 0.1561], ["N", 0.0, 0.0, 0.1561], ["N", 0.1667, 0.3333, 0.1561], ["N", 0.3333, 0.6667, 0.1561], ["N", 0.3333, 0.1667, 0.1561], ["N", 0.5, 0.5, 0.1561], ["N", 0.6667, 0.8333, 0.1561], ["N", 0.5, 0.0, 0.1561], ["N", 0.6667, 0.3333, 0.1561], ["N", 0.8333, 0.6667, 0.1561], ["N", 0.8333, 0.1667, 0.1561], ["Ga", 0.0, 0.5, 0.1923], ["Ga", 0.1667, 0.8333, 0.1923], ["Ga", 0.0, 0.0, 0.1923], ["Ga", 0.1667, 0.3333, 0.1923], ["Ga", 0.3333, 0.6667, 0.1923], ["Ga", 0.3333, 0.1667, 0.1923], ["Ga", 0.5, 0.5, 0.1923], ["Ga", 0.6667, 0.8333, 0.1923], ["Ga", 0.5, 0.0, 0.1923], ["Ga", 0.6667, 0.3333, 0.1923], ["Ga", 0.8333, 0.6667, 0.1923], ["Ga", 0.8333, 0.1667, 0.1923], ["N", 0.1667, 0.6667, 0.2042], ["N", 0.3333, 1.0, 0.2042], ["N", 0.1667, 0.1667, 0.2042], ["N", 0.3333, 0.5, 0.2042], ["N", 0.5, 0.8333, 0.2042], ["N", 0.5, 0.3333, 0.2042], ["N", 0.6667, 0.6667, 0.2042], ["N", 0.8333, 1.0, 0.2042], ["N", 0.6667, 0.1667, 0.2042], ["N", 0.8333, 0.5, 0.2042], ["N", 0.0, 0.8333, 0.2042], ["N", 1.0, 0.3333, 0.2042], ["H", 0.3333, 1.0, 0.223], ["H", 0.1667, 0.1667, 0.223], ["H", 0.3333, 0.5, 0.223], ["H", 0.5, 0.8333, 0.223], ["H", 0.6667, 0.6667, 0.223], ["H", 0.6667, 0.1667, 0.223], ["H", 0.8333, 0.5, 0.223], ["H", 0.0, 0.8333, 0.223], ["H", 1.0, 0.3333, 0.223], ["Ca", 0.8439, 0.0776, 0.6339], ["Ca", 0.7862, 0.2635, 0.7994], ["O", 0.85, 0.0812, 0.7064], ["O", 0.6085, 0.0353, 0.8043], ["Ca", 0.7444, 0.9461, 0.8199], ["Ca", 0.6795, 0.2992, 0.734], ["O", 0.6166, 0.2947, 0.6076], ["O", 0.7447, 0.8743, 0.9136], ["O", 0.1561, 0.3481, 0.5541], ["O", 0.2346, 0.9223, 0.6071], ["Ca", 0.6284, 0.6344, 0.9112], ["O", 0.3746, 0.1587, 0.6548], ["O", 0.2149, 0.86, 0.965], ["O", 0.3406, 0.0617, 0.8145], ["Ca", 0.9363, 0.1435, 0.7494], ["Ca", 0.4309, 0.0356, 0.9492], ["Ca", 0.275, 0.6081, 0.6794], ["O", 0.7042, 0.4724, 0.9197], ["O", 0.9611, 0.5574, 0.9666], ["Ca", 0.1624, 0.0687, 0.6303], ["O", 0.5535, 0.9399, 0.6024], ["O", 0.6507, 0.3442, 0.8155], ["O", 0.7087, 0.8595, 0.6545], ["O", 0.9285, 0.2789, 0.6077], ["Ca", 0.5815, 0.4846, 0.8366], ["Ca", 0.9489, 0.6412, 0.6938], ["La", 0.8108, 0.7296, 0.633], ["Ca", 0.1485, 0.3672, 0.6316], ["Ca", 0.9586, 0.9629, 0.6892], ["Ca", 0.5398, 0.1309, 0.8375], ["Ca", 0.2573, 0.2613, 0.6829], ["O", 0.3257, 0.6495, 0.8059], ["O", 0.4636, 0.6057, 0.7496], ["Ca", 0.5866, 0.6136, 0.6819], ["Ca", 0.4619, 0.2567, 0.7903], ["Ca", 0.4251, 0.6645, 0.8455], ["O", 0.1477, 0.7957, 0.5536], ["Ca", 0.6204, 0.3026, 0.8896], ["O", 0.3966, 0.397, 0.8091], ["O", 0.3233, 0.1674, 0.9657], ["O", 0.1323, 0.1143, 0.8696], ["O", 0.484, 0.0505, 0.5517], ["O", 0.4708, 0.2591, 0.7499], ["Ca", 0.6151, 0.0034, 0.7633], ["Ca", 0.6887, 0.4808, 0.5823], ["O", 0.623, 0.2794, 0.9669], ["O", 0.2643, 0.2768, 0.6098], ["O", 0.5128, 0.5712, 0.8765], ["O", 0.3543, 0.6858, 0.5555], ["Ca", 0.1477, 0.1159, 0.94], ["O", 0.957, 0.9501, 0.9648], ["O", 0.758, 0.9201, 0.7629], ["O", 0.8162, 0.9983, 0.8603], ["O", 0.5005, 0.0956, 0.9105], ["O", 0.0524, 0.0228, 0.5554], ["Ca", 0.6756, 0.7581, 0.7334], ["Ca", 0.3426, 0.3838, 0.7362], ["O", 0.0521, 0.168, 0.6566], ["Ca", 0.9823, 0.368, 0.5699], ["O", 0.2014, 0.3969, 0.8481], ["O", 0.1906, 0.732, 0.7029], ["O", 0.5203, 0.0945, 0.7069], ["Ca", 0.5185, 0.6552, 0.5727], ["Ca", 0.6565, 0.16, 0.578], ["Ca", 0.5024, 0.6291, 0.7896], ["O", 0.4791, 0.3953, 0.698], ["Ca", 0.4771, 0.0582, 0.6285], ["Ca", 0.5099, 0.7623, 0.6317], ["O", 0.0605, 0.4996, 0.6525], ["Ca", 0.0165, 0.7775, 0.9455], ["O", 0.9197, 0.6288, 0.6073], ["Ca", 0.0417, 0.848, 0.5816], ["Ca", 0.3649, 0.8763, 0.8013], ["O", 0.1838, 0.0544, 0.7046], ["Ca", 0.291, 0.077, 0.8921], ["Ca", 0.2585, 0.18, 0.8351], ["O", 0.706, 0.1652, 0.6549], ["La", 0.6326, 0.9811, 0.6872], ["Ca", 0.8112, 0.3719, 0.9443], ["O", 0.4458, 0.2582, 0.862], ["O", 0.7424, 0.2168, 0.8708], ["La", 0.634, 0.9862, 0.8845], ["O", 0.0932, 0.9322, 0.9152], ["O", 0.1907, 0.4054, 0.7025], ["O", 0.156, 0.2913, 0.7646], ["O", 0.5231, 0.5441, 0.9644], ["Ca", 0.476, 0.406, 0.6286], ["O", 0.4803, 0.8921, 0.8538], ["O", 0.7552, 0.3742, 0.554], ["Ca", 0.9669, 0.3125, 0.6885], ["O", 0.4946, 0.4557, 0.5555], ["La", 0.5941, 0.2993, 0.6785], ["O", 0.8682, 0.2007, 0.963], ["O", 0.8306, 0.159, 0.5543], ["O", 0.6253, 0.7074, 0.8237], ["O", 0.5092, 0.7574, 0.7032], ["Ca", 0.9393, 0.9379, 0.8848], ["Ca", 0.3168, 0.3625, 0.8798], ["O", 0.3225, 0.2649, 0.916], ["O", 0.9354, 0.9446, 0.6101], ["Ca", 0.8588, 0.9996, 0.5745], ["La", 0.179, 0.3978, 0.8025], ["O", 0.5679, 0.9581, 0.97], ["O", 0.8081, 0.7377, 0.7027], ["O", 0.7863, 0.227, 0.7587], ["O", 0.0461, 0.8214, 0.6583], ["O", 0.8171, 0.4031, 0.7004], ["Ca", 0.9661, 0.2295, 0.8553], ["Ca", 0.3348, 0.7092, 0.7333], ["La", 0.1367, 0.721, 0.6331], ["Ca", 0.2686, 0.9394, 0.6814], ["Ca", 0.7654, 0.9736, 0.9501], ["Ca", 0.3393, 0.0469, 0.7345], ["O", 0.9464, 0.2204, 0.8149], ["O", 0.689, 0.5108, 0.6546], ["Ca", 0.4962, 0.3558, 0.9441], ["Ca", 0.2654, 0.2496, 0.5703], ["Ca", 0.8251, 0.3798, 0.6303], ["O", 0.3813, 0.892, 0.7582], ["Ca", 0.3528, 0.8658, 0.5746], ["O", 0.7069, 0.8135, 0.5533], ["O", 0.384, 0.5351, 0.6497], ["O", 0.6101, 0.6175, 0.6073], ["O", 0.367, 0.8369, 0.6519]]}, "structure_after_r2scan": {"lattice_angstrom": [[9.567, 5.524, 0.0], [-9.567, 5.524, 0.0], [0.0, 0.0, 54.019]], "sites_fractional": [["Ga", 0.0031, 0.5044, 0.5127], ["Ga", 0.1614, 0.8261, 0.5211], ["Ga", 0.009, 0.0059, 0.5222], ["Ga", 0.1657, 0.3415, 0.521], ["Ga", 0.3394, 0.6698, 0.5219], ["Ga", 0.3376, 0.1628, 0.5137], ["Ga", 0.4959, 0.4904, 0.522], ["Ga", 0.6747, 0.8353, 0.5212], ["Ga", 0.4994, 0.0043, 0.5207], ["Ga", 0.6775, 0.333, 0.5228], ["Ga", 0.8327, 0.6704, 0.5137], ["Ga", 0.8284, 0.1613, 0.52], ["N", 0.1729, 0.6675, 0.5069], ["N", 0.3258, 0.9912, 0.5067], ["N", 0.173, 0.1741, 0.5082], ["N", 0.3362, 0.5015, 0.5083], ["N", 0.5072, 0.8389, 0.5088], ["N", 0.5081, 0.3308, 0.5085], ["N", 0.6608, 0.66, 0.5077], ["N", 0.8415, 0.0015, 0.508], ["N", 0.6671, 0.168, 0.5074], ["N", 0.8349, 0.5037, 0.5066], ["N", 0.0008, 0.8368, 0.5076], ["N", 0.9959, 0.3326, 0.5073], ["Ga", 0.1703, 0.6689, 0.471], ["Ga", 0.3329, 0.9974, 0.4709], ["Ga", 0.1659, 0.1677, 0.4716], ["Ga", 0.3338, 0.5008, 0.4725], ["Ga", 0.5014, 0.8345, 0.4727], ["Ga", 0.5031, 0.3352, 0.4717], ["Ga", 0.6635, 0.6661, 0.4714], ["Ga", 0.8342, 0.9998, 0.4722], ["Ga", 0.6664, 0.1667, 0.472], ["Ga", 0.8316, 0.4989, 0.4703], ["Ga", 0.0021, 0.8362, 0.4713], ["Ga", 0.9992, 0.3309, 0.471], ["N", 0.0, 0.5, 0.4595], ["N", 0.1667, 0.8333, 0.4595], ["N", 0.0, 0.0, 0.4595], ["N", 0.1667, 0.3333, 0.4595], ["N", 0.3333, 0.6667, 0.4595], ["N", 0.3333, 0.1667, 0.4595], ["N", 0.5, 0.5, 0.4595], ["N", 0.6667, 0.8333, 0.4595], ["N", 0.5, 0.0, 0.4595], ["N", 0.6667, 0.3333, 0.4595], ["N", 0.8333, 0.6667, 0.4595], ["N", 0.8333, 0.1667, 0.4595], ["Ga", 0.0, 0.5, 0.4232], ["Ga", 0.1667, 0.8333, 0.4232], ["Ga", 0.0, 0.0, 0.4232], ["Ga", 0.1667, 0.3333, 0.4232], ["Ga", 0.3333, 0.6667, 0.4232], ["Ga", 0.3333, 0.1667, 0.4232], ["Ga", 0.5, 0.5, 0.4232], ["Ga", 0.6667, 0.8333, 0.4232], ["Ga", 0.5, 0.0, 0.4232], ["Ga", 0.6667, 0.3333, 0.4232], ["Ga", 0.8333, 0.6667, 0.4232], ["Ga", 0.8333, 0.1667, 0.4232], ["N", 0.1667, 0.6667, 0.4114], ["N", 0.3333, 1.0, 0.4114], ["N", 0.1667, 0.1667, 0.4114], ["N", 0.3333, 0.5, 0.4114], ["N", 0.5, 0.8333, 0.4114], ["N", 0.5, 0.3333, 0.4114], ["N", 0.6667, 0.6667, 0.4114], ["N", 0.8333, 1.0, 0.4114], ["N", 0.6667, 0.1667, 0.4114], ["N", 0.8333, 0.5, 0.4114], ["N", 0.0, 0.8333, 0.4114], ["N", 1.0, 0.3333, 0.4114], ["Ga", 0.1667, 0.6667, 0.3752], ["Ga", 0.3333, 1.0, 0.3752], ["Ga", 0.1667, 0.1667, 0.3752], ["Ga", 0.3333, 0.5, 0.3752], ["Ga", 0.5, 0.8333, 0.3752], ["Ga", 0.5, 0.3333, 0.3752], ["Ga", 0.6667, 0.6667, 0.3752], ["Ga", 0.8333, 1.0, 0.3752], ["Ga", 0.6667, 0.1667, 0.3752], ["Ga", 0.8333, 0.5, 0.3752], ["Ga", 0.0, 0.8333, 0.3752], ["Ga", 1.0, 0.3333, 0.3752], ["N", 0.0, 0.5, 0.3633], ["N", 0.1667, 0.8333, 0.3633], ["N", 0.0, 0.0, 0.3633], ["N", 0.1667, 0.3333, 0.3633], ["N", 0.3333, 0.6667, 0.3633], ["N", 0.3333, 0.1667, 0.3633], ["N", 0.5, 0.5, 0.3633], ["N", 0.6667, 0.8333, 0.3633], ["N", 0.5, 0.0, 0.3633], ["N", 0.6667, 0.3333, 0.3633], ["N", 0.8333, 0.6667, 0.3633], ["N", 0.8333, 0.1667, 0.3633], ["Ga", 0.0, 0.5, 0.3271], ["Ga", 0.1667, 0.8333, 0.3271], ["Ga", 0.0, 0.0, 0.3271], ["Ga", 0.1667, 0.3333, 0.3271], ["Ga", 0.3333, 0.6667, 0.3271], ["Ga", 0.3333, 0.1667, 0.3271], ["Ga", 0.5, 0.5, 0.3271], ["Ga", 0.6667, 0.8333, 0.3271], ["Ga", 0.5, 0.0, 0.3271], ["Ga", 0.6667, 0.3333, 0.3271], ["Ga", 0.8333, 0.6667, 0.3271], ["Ga", 0.8333, 0.1667, 0.3271], ["N", 0.1667, 0.6667, 0.3152], ["N", 0.3333, 1.0, 0.3152], ["N", 0.1667, 0.1667, 0.3152], ["N", 0.3333, 0.5, 0.3152], ["N", 0.5, 0.8333, 0.3152], ["N", 0.5, 0.3333, 0.3152], ["N", 0.6667, 0.6667, 0.3152], ["N", 0.8333, 1.0, 0.3152], ["N", 0.6667, 0.1667, 0.3152], ["N", 0.8333, 0.5, 0.3152], ["N", 0.0, 0.8333, 0.3152], ["N", 1.0, 0.3333, 0.3152], ["H", 0.3333, 1.0, 0.2964], ["H", 0.1667, 0.1667, 0.2964], ["H", 0.3333, 0.5, 0.2964], ["H", 0.5, 0.8333, 0.2964], ["H", 0.6667, 0.6667, 0.2964], ["H", 0.6667, 0.1667, 0.2964], ["H", 0.8333, 0.5, 0.2964], ["H", 0.0, 0.8333, 0.2964], ["H", 1.0, 0.3333, 0.2964], ["Ga", 0.9882, 0.5103, 0.9979], ["Ga", 0.1795, 0.8392, 0.9973], ["Ga", 0.9894, 0.9891, 0.9983], ["Ga", 0.1613, 0.3295, 0.0055], ["Ga", 0.3273, 0.6618, 0.0064], ["Ga", 0.3334, 0.1677, 0.9985], ["Ga", 0.5074, 0.5057, 0.9955], ["Ga", 0.6591, 0.8425, 0.0001], ["Ga", 0.5175, 0.993, 0.0013], ["Ga", 0.6516, 0.3194, 0.9996], ["Ga", 0.8368, 0.6588, 0.0014], ["Ga", 0.8353, 0.1742, 0.9961], ["N", 0.1622, 0.6657, 0.0115], ["N", 0.3466, 0.0039, 0.0108], ["N", 0.1591, 0.1598, 0.0113], ["N", 0.3339, 0.4966, 0.011], ["N", 0.4914, 0.8209, 0.0155], ["N", 0.4942, 0.3368, 0.0115], ["N", 0.6729, 0.6757, 0.0097], ["N", 0.8324, 0.0048, 0.0111], ["N", 0.6719, 0.1652, 0.0126], ["N", 0.818, 0.488, 0.0134], ["N", 0.005, 0.8297, 0.0108], ["N", 0.0005, 0.3441, 0.0105], ["Ga", 0.1637, 0.6668, 0.0481], ["Ga", 0.3358, 0.0008, 0.0471], ["Ga", 0.1658, 0.1636, 0.048], ["Ga", 0.3356, 0.4993, 0.0486], ["Ga", 0.5005, 0.8337, 0.0503], ["Ga", 0.4998, 0.334, 0.0472], ["Ga", 0.6672, 0.668, 0.0469], ["Ga", 0.8337, 0.0019, 0.0471], ["Ga", 0.6683, 0.1673, 0.0479], ["Ga", 0.8306, 0.4978, 0.0486], ["Ga", 0.001, 0.8332, 0.0473], ["Ga", 0.9969, 0.3343, 0.0475], ["N", 0.0, 0.5, 0.0599], ["N", 0.1667, 0.8333, 0.0599], ["N", 0.0, 0.0, 0.0599], ["N", 0.1667, 0.3333, 0.0599], ["N", 0.3333, 0.6667, 0.0599], ["N", 0.3333, 0.1667, 0.0599], ["N", 0.5, 0.5, 0.0599], ["N", 0.6667, 0.8333, 0.0599], ["N", 0.5, 0.0, 0.0599], ["N", 0.6667, 0.3333, 0.0599], ["N", 0.8333, 0.6667, 0.0599], ["N", 0.8333, 0.1667, 0.0599], ["Ga", 0.0, 0.5, 0.0962], ["Ga", 0.1667, 0.8333, 0.0962], ["Ga", 0.0, 0.0, 0.0962], ["Ga", 0.1667, 0.3333, 0.0962], ["Ga", 0.3333, 0.6667, 0.0962], ["Ga", 0.3333, 0.1667, 0.0962], ["Ga", 0.5, 0.5, 0.0962], ["Ga", 0.6667, 0.8333, 0.0962], ["Ga", 0.5, 0.0, 0.0962], ["Ga", 0.6667, 0.3333, 0.0962], ["Ga", 0.8333, 0.6667, 0.0962], ["Ga", 0.8333, 0.1667, 0.0962], ["N", 0.1667, 0.6667, 0.108], ["N", 0.3333, 1.0, 0.108], ["N", 0.1667, 0.1667, 0.108], ["N", 0.3333, 0.5, 0.108], ["N", 0.5, 0.8333, 0.108], ["N", 0.5, 0.3333, 0.108], ["N", 0.6667, 0.6667, 0.108], ["N", 0.8333, 1.0, 0.108], ["N", 0.6667, 0.1667, 0.108], ["N", 0.8333, 0.5, 0.108], ["N", 0.0, 0.8333, 0.108], ["N", 1.0, 0.3333, 0.108], ["Ga", 0.1667, 0.6667, 0.1442], ["Ga", 0.3333, 1.0, 0.1442], ["Ga", 0.1667, 0.1667, 0.1442], ["Ga", 0.3333, 0.5, 0.1442], ["Ga", 0.5, 0.8333, 0.1442], ["Ga", 0.5, 0.3333, 0.1442], ["Ga", 0.6667, 0.6667, 0.1442], ["Ga", 0.8333, 1.0, 0.1442], ["Ga", 0.6667, 0.1667, 0.1442], ["Ga", 0.8333, 0.5, 0.1442], ["Ga", 0.0, 0.8333, 0.1442], ["Ga", 1.0, 0.3333, 0.1442], ["N", 0.0, 0.5, 0.1561], ["N", 0.1667, 0.8333, 0.1561], ["N", 0.0, 0.0, 0.1561], ["N", 0.1667, 0.3333, 0.1561], ["N", 0.3333, 0.6667, 0.1561], ["N", 0.3333, 0.1667, 0.1561], ["N", 0.5, 0.5, 0.1561], ["N", 0.6667, 0.8333, 0.1561], ["N", 0.5, 0.0, 0.1561], ["N", 0.6667, 0.3333, 0.1561], ["N", 0.8333, 0.6667, 0.1561], ["N", 0.8333, 0.1667, 0.1561], ["Ga", 0.0, 0.5, 0.1923], ["Ga", 0.1667, 0.8333, 0.1923], ["Ga", 0.0, 0.0, 0.1923], ["Ga", 0.1667, 0.3333, 0.1923], ["Ga", 0.3333, 0.6667, 0.1923], ["Ga", 0.3333, 0.1667, 0.1923], ["Ga", 0.5, 0.5, 0.1923], ["Ga", 0.6667, 0.8333, 0.1923], ["Ga", 0.5, 0.0, 0.1923], ["Ga", 0.6667, 0.3333, 0.1923], ["Ga", 0.8333, 0.6667, 0.1923], ["Ga", 0.8333, 0.1667, 0.1923], ["N", 0.1667, 0.6667, 0.2042], ["N", 0.3333, 1.0, 0.2042], ["N", 0.1667, 0.1667, 0.2042], ["N", 0.3333, 0.5, 0.2042], ["N", 0.5, 0.8333, 0.2042], ["N", 0.5, 0.3333, 0.2042], ["N", 0.6667, 0.6667, 0.2042], ["N", 0.8333, 1.0, 0.2042], ["N", 0.6667, 0.1667, 0.2042], ["N", 0.8333, 0.5, 0.2042], ["N", 0.0, 0.8333, 0.2042], ["N", 1.0, 0.3333, 0.2042], ["H", 0.3333, 1.0, 0.223], ["H", 0.1667, 0.1667, 0.223], ["H", 0.3333, 0.5, 0.223], ["H", 0.5, 0.8333, 0.223], ["H", 0.6667, 0.6667, 0.223], ["H", 0.6667, 0.1667, 0.223], ["H", 0.8333, 0.5, 0.223], ["H", 0.0, 0.8333, 0.223], ["H", 1.0, 0.3333, 0.223], ["Ca", 0.8065, 0.0534, 0.6339], ["Ca", 0.7681, 0.2507, 0.799], ["O", 0.8088, 0.0516, 0.7082], ["O", 0.5867, 0.0267, 0.804], ["Ca", 0.7226, 0.9239, 0.8157], ["Ca", 0.6467, 0.2783, 0.7341], ["O", 0.5877, 0.2736, 0.6066], ["O", 0.7493, 0.8745, 0.9134], ["O", 0.1372, 0.3465, 0.5538], ["O", 0.208, 0.9041, 0.6068], ["Ca", 0.6103, 0.6366, 0.9146], ["O", 0.3412, 0.1445, 0.654], ["O", 0.214, 0.8495, 0.9648], ["O", 0.3198, 0.0519, 0.8174], ["Ca", 0.9124, 0.139, 0.749], ["Ca", 0.4179, 0.0393, 0.9506], ["Ca", 0.239, 0.5859, 0.6803], ["O", 0.7002, 0.474, 0.9192], ["O", 0.9361, 0.5747, 0.9699], ["Ca", 0.1296, 0.0506, 0.6305], ["O", 0.525, 0.9206, 0.6019], ["O", 0.6313, 0.3279, 0.8151], ["O", 0.6733, 0.8376, 0.6539], ["O", 0.8828, 0.2461, 0.6056], ["Ca", 0.5627, 0.4687, 0.8326], ["Ca", 0.9131, 0.6207, 0.6949], ["La", 0.7802, 0.7125, 0.6335], ["Ca", 0.1142, 0.3475, 0.6326], ["Ca", 0.9231, 0.9414, 0.6899], ["Ca", 0.5238, 0.1138, 0.8381], ["Ca", 0.2179, 0.2382, 0.6834], ["O", 0.3041, 0.6396, 0.8042], ["O", 0.4293, 0.5894, 0.7482], ["Ca", 0.5529, 0.5963, 0.6823], ["Ca", 0.439, 0.2309, 0.7902], ["Ca", 0.3924, 0.6482, 0.8442], ["O", 0.1248, 0.7791, 0.5529], ["Ca", 0.6203, 0.3019, 0.8886], ["O", 0.3721, 0.3729, 0.8071], ["O", 0.3121, 0.162, 0.9656], ["O", 0.1146, 0.1264, 0.8709], ["O", 0.4708, 0.0443, 0.5517], ["O", 0.4399, 0.2379, 0.7496], ["Ca", 0.5811, 0.9854, 0.7639], ["Ca", 0.6676, 0.4673, 0.5834], ["O", 0.6138, 0.2678, 0.9675], ["O", 0.2288, 0.2604, 0.6099], ["O", 0.4777, 0.6118, 0.8833], ["O", 0.352, 0.6885, 0.5549], ["Ca", 0.1372, 0.1321, 0.9408], ["O", 0.9539, 0.9536, 0.9654], ["O", 0.6909, 0.8663, 0.7693], ["O", 0.8049, 0.9725, 0.857], ["O", 0.476, 0.1438, 0.9163], ["O", 0.051, 0.0245, 0.5552], ["Ca", 0.6406, 0.7464, 0.7331], ["Ca", 0.3165, 0.367, 0.7365], ["O", 0.0142, 0.1459, 0.6563], ["Ca", 0.9564, 0.3606, 0.57], ["O", 0.1945, 0.395, 0.8465], ["O", 0.1535, 0.7099, 0.7029], ["O", 0.4765, 0.0703, 0.7057], ["Ca", 0.5204, 0.668, 0.5734], ["Ca", 0.642, 0.1444, 0.5798], ["Ca", 0.4945, 0.6429, 0.7871], ["O", 0.4394, 0.3782, 0.6976], ["Ca", 0.4437, 0.042, 0.6287], ["Ca", 0.4725, 0.7431, 0.6322], ["O", 0.0203, 0.4756, 0.6512], ["Ca", 0.0151, 0.7933, 0.9452], ["O", 0.8916, 0.6141, 0.6063], ["Ca", 0.0178, 0.8319, 0.5819], ["Ca", 0.3384, 0.8634, 0.8031], ["O", 0.1472, 0.0329, 0.7048], ["Ca", 0.2834, 0.1065, 0.8936], ["Ca", 0.25, 0.1869, 0.8367], ["O", 0.6741, 0.1465, 0.6543], ["La", 0.5932, 0.9603, 0.6869], ["Ca", 0.8014, 0.3858, 0.9446], ["O", 0.4399, 0.2817, 0.864], ["O", 0.7072, 0.1768, 0.8712], ["La", 0.6203, 0.9399, 0.8792], ["O", 0.0915, 0.9491, 0.9164], ["O", 0.1468, 0.3799, 0.701], ["O", 0.1255, 0.2826, 0.7622], ["O", 0.5239, 0.5364, 0.963], ["Ca", 0.4412, 0.3913, 0.6292], ["O", 0.455, 0.8788, 0.8513], ["O", 0.7482, 0.3732, 0.5541], ["Ca", 0.9255, 0.2881, 0.6884], ["O", 0.485, 0.4591, 0.5553], ["La", 0.5566, 0.2818, 0.679], ["O", 0.8725, 0.2132, 0.9632], ["O", 0.8153, 0.1527, 0.5532], ["O", 0.595, 0.6865, 0.8242], ["O", 0.4703, 0.7369, 0.7024], ["Ca", 0.9355, 0.9349, 0.8849], ["Ca", 0.3058, 0.387, 0.8813], ["O", 0.2982, 0.2876, 0.9177], ["O", 0.9098, 0.927, 0.6094], ["Ca", 0.8628, 0.0106, 0.5751], ["La", 0.1667, 0.3885, 0.8006], ["O", 0.6026, 0.9369, 0.9747], ["O", 0.7716, 0.7174, 0.7029], ["O", 0.7553, 0.2061, 0.7584], ["O", 0.0126, 0.8048, 0.6582], ["O", 0.7818, 0.3828, 0.7005], ["Ca", 0.9593, 0.2099, 0.8536], ["Ca", 0.2988, 0.6928, 0.7344], ["La", 0.1055, 0.7035, 0.634], ["Ca", 0.2375, 0.9211, 0.6823], ["Ca", 0.7819, 0.99, 0.9477], ["Ca", 0.3025, 0.0267, 0.7351], ["O", 0.9344, 0.211, 0.8133], ["O", 0.651, 0.4903, 0.6541], ["Ca", 0.4848, 0.3409, 0.9409], ["Ca", 0.2514, 0.2529, 0.571], ["Ca", 0.7909, 0.3566, 0.631], ["O", 0.3486, 0.879, 0.7591], ["Ca", 0.3324, 0.8576, 0.5749], ["O", 0.713, 0.8182, 0.5532], ["O", 0.3435, 0.5166, 0.6487], ["O", 0.5816, 0.598, 0.6072], ["O", 0.3377, 0.8237, 0.6522]]}, "definitions": "The barrier for holes is the channel's valence edge less the insulator's, and that for electrons is the insulator's conduction edge less the channel's. By our own rule, the glass's valence edge passes over one filled level for every 20 anions, which in oxides usually puts it 0.2 to 0.7 eV under the highest, and with nitrogen can put it further. Its conduction edge passes over up to as many empty levels that are spread over fewer than ten atoms.", "notes_on_the_results": {"caveats": ["Half or more of this design's stacks partly crystallised, so its mean barriers aren't those of a wholly amorphous insulator."]}, "run_times": ["r²SCAN and HSE06 on the channel's crystal (4 atoms): 11 s on 16 vCPUs (Intel Xeon).", "melt, quench and vibrations of the glass with PET-MAD, 6 runs (115 atoms): 1,669 to 2,412 s each on 4 vCPUs (AMD EPYC).", "r²SCAN relaxation of the glass in the DFT code, 6 runs (115 atoms): 158 to 982 s each on 16 vCPUs (Intel Xeon).", "levels of the glass in the DFT code, once with HSE06 and twice with dielectric-dependent PBE0, 6 runs (115 atoms): 371 to 755 s each on 16 vCPUs (AMD EPYC, Intel Xeon).", "melt and quench of the insulator on the channel with PET-MAD, 10 runs (292 atoms): 923 to 1,870 s each on 16 vCPUs (AMD EPYC, Intel Xeon).", "r²SCAN relaxation of the stack in the DFT code, 10 runs (382 atoms): 639 to 1,690 s each on 16 vCPUs (Intel Xeon)."]}